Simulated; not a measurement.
{"formula": "Ge3Si13", "space_group": "P1", "property": "point defect", "of": {"defect": "Al on Ge's site", "site": ["Ge", "1a", 0.5001, 0.8155, 0.062]}, "method": {"name": "r²SCAN supercell at one k-point, searched from several starting structures in PBEsol, corrected for its size, and set against HSE06's band edges", "program": "VASP 6.6.1, with our DFT code for the band edges and the permittivity, and pydefect 0.10.1 for the correction", "known_error": "Twenty-four acceptors' levels were 0.26 eV from measured ones on average, and mostly too deep; formation energies were 0.5 eV off for Schottky and Frenkel pairs, nearly all in halides, and a like calculation of neutral oxygen vacancies was 0.8 eV off."}, "notes": ["Only the nearest neighbours are listed, so longer bonds may be left out."], "structure": {"cell": {"a": 6.714, "b": 10.254, "c": 10.255, "alpha": 81.78, "beta": 70.9, "gamma": 83.74}, "sites": [["Ge", "1a", 0, 0, 0], ["Ge", "1a", 0.0008, 0.3736, 0.8759], ["Ge", "1a", 0.3724, 0.6059, 0.046], ["Ge", "1a", 0.5001, 0.8155, 0.062], ["Ge", "1a", 0.8728, 0.6735, 0.3581], ["Ge", "1a", 0.8739, 0.5506, 0.7305], ["Si", "1a", 0.0004, 0.2499, 0.2506], ["Si", "1a", -0.0003, 0.8787, 0.3754], ["Si", "1a", 0.0002, 0.755, 0.7478], ["Si", "1a", 0.0025, 0.498, 0.4966], ["Si", "1a", 0.3723, 0.8614, 0.2995], ["Si", "1a", 0.3725, 0.7369, 0.6708], ["Si", "1a", 0.3736, 0.1109, 0.5464], ["Si", "1a", 0.3746, 0.2329, 0.1717], ["Si", "1a", 0.3747, 0.4839, 0.4215], ["Si", "1a", 0.378, 0.9884, 0.9176], ["Si", "1a", 0.3794, 0.3597, 0.7941], ["Si", "1a", 0.4931, 0.6882, 0.4384], ["Si", "1a", 0.4962, 0.5636, 0.8082], ["Si", "1a", 0.499, 0.0631, 0.3134], ["Si", "1a", 0.5004, 0.1896, 0.9363], ["Si", "1a", 0.5008, 0.3127, 0.5613], ["Si", "1a", 0.5001, 0.4338, 0.1894], ["Si", "1a", 0.5002, 0.9393, 0.6854], ["Si", "1a", 0.8718, 0.1713, 0.857], ["Si", "1a", 0.8725, 0.0487, 0.2369], ["Si", "1a", 0.8722, 0.4203, 0.1126], ["Si", "1a", 0.8748, 0.2968, 0.4835], ["Si", "1a", 0.8739, 0.9249, 0.6084], ["Si", "1a", 0.8776, 0.7947, 0.982], ["Si", "1a", 0.9948, 0.6234, 0.1228], ["Si", "1a", 0.9994, 0.1264, 0.6239]], "relaxed_in": "r²SCAN", "starting_structure": "a calculated one from the Open Quantum Materials Database"}, "values": {"host_band_gap_eV": 1.1, "stable_charges": [0, -1], "transition_levels": [{"charges": "0/-1", "above_valence_band_eV": 0.03, "below_conduction_band_eV": 1.07, "kind": "shallow acceptor"}], "formation_energy_with_fermi_level_at_valence_band_top_eV": {"0": 1.09, "-1": 1.12}, "formation_energy_with_fermi_level_in_mid_gap_eV": 0.57, "growth_for_these_energies": {"favours_the_defect": "most", "chemical_potentials_from_elements_at_0_K_eV": {"Al": 0.0, "Ge": 0.0}, "in_equilibrium_with": ["elemental Al", "elemental Ge"]}}, "ground_state": {"method": "r²SCAN", "program": "our DFT code", "energy_above_hull_meV_per_atom": 5, "magnetic_order": "none"}, "notes_on_the_results": {"notes": ["Charges from +1 to −1 were calculated, in a supercell of 64 atoms whose images lie 10.3 Å apart. There, at one mean-value k-point, away from Γ, VASP relaxed ten defect structures with PBEsol, and then, with r²SCAN, the best at each charge that the defect held. A relaxation stops, often at its first step in the second functional, once it is predicted to gain under 4 meV more in the first or 8 meV in the second, and that gain is counted. One that runs out of steps may have up to 50 meV left. The size correction (after Kumagai and Oba) uses a static permittivity of 12.2. Of three sites it is on the one that is lowest at a charge of −1, by 0.02 and 0.08 eV in PBEsol. Its other charges were started only there, and on another site its levels may differ. Of the six sites that Ge has, only three were calculated.", "Aligned by the mean electrostatic potential, HSE06's valence-band top lies 0.24 eV below r²SCAN's, and its conduction-band bottom 0.10 eV above r²SCAN's, whose gap is 0.76 eV with the supercell's settings. Unless it is said below, a deep level stays put while those edges move, so its depth changes by that edge's shift.", "The level (0/−1) is shallow: no deeper state of its hole was found by a search that began in PBEsol, and a hydrogen-like model with a calculated band mass of 0.33 free-electron masses binds it by roughly 0.03 eV.", "At a charge of −1, it has 3 Si at 2.41 Å and 1 Ge at 2.44 Å, where Ge had 3 Si at 2.40 Å and 1 Ge at 2.45 Å.", "These energies put the crystal 5 meV per atom above its competing phases of other formulas, which is within the functional's error, so it is taken as level with them, which narrows the chemical potentials' range or fixes them.", "The remaining notes are on the crystal's structure and ground state.", "At its size, the gap in r²SCAN is typically 20 to 40% too narrow, by our tests, and can be under half the real one."]}, "run_times": {"this_property": ["Our DFT code, r²SCAN single point (32 atoms, 18 k-points): 2.0 min on 4 vCPUs (AMD EPYC 7R43).", "Our DFT code, HSE06 single point with band energies (32 atoms, 18 k-points, bands at 7 k-points): 9.7 min on 32 vCPUs (AMD EPYC).", "Our DFT code, r²SCAN single point with band energies (32 atoms, 40 k-points, bands at 4 k-points): 44 s on 4 vCPUs (AMD EPYC 9R45).", "Our DFT code, r²SCAN DFPT Γ-point phonons, permittivity and Born charges with their ground state (32 atoms, 40 k-points, 105-point k-mesh for the density and further k-points of its own for the field's response): 8.2 min on 16 vCPUs (AMD EPYC).", "pydefect, finite-size charge corrections, 9 runs: 2 to 3 s each on 4 vCPUs, summing to 20 s.", "Its runs, timed or not, include those on the perfect crystal, and any on an element, but not those behind its hull of competing phases."]}}